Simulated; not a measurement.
{"series": "Capture at the levels of Co_Ga in crystalline InGaZnO₄, with Ga and Zn ordered in rows", "what_changes": "the charge", "about": "These values are gathered from the members' own records, and the series may have further members that aren't given here. A pair of members is compared in the methods that have both. The methods disagree on it if two put it in opposite orders, each by more than any stated margin, and it's otherwise too close to tell if one is within that margin. Signs are counted likewise. A percentage is null where the mean size is within the margin. Agreement between methods doesn't show that they're right.", "quantities": [{"quantity": "the level above the valence band, in eV", "methods_and_checks": ["DFT, in supercells of 120 to 224 sites, with the screened hybrid HSE06, r²SCAN with 1/ε∞ of exact exchange (DD-r²SCAN), the middle-range hybrid HISS and plain r²SCAN. Each has its own band edges and its own curves, along the line between the two charges' minima. A small v is a vacancy. HSE06's levels passed their lab check, missing 55 measured ones, mostly in Si, Ge and GaN, by 0.13 eV on average (10% of the gap), while HISS's and r²SCAN's failed it. HSE06's differences within a host missed by 0.14 eV, nearly their own mean size, its only three in oxides were about 0.4 eV too shallow, and no gate oxide or silicon nitride was checked."], "members": [{"member": "(+1/0)", "note": "Its own record has further notes.", "HSE06": 0.44, "DD-r²SCAN": 0.64, "HISS": 0.54, "r²SCAN": 0.25}, {"member": "(0/-1)", "HSE06": 2.09, "DD-r²SCAN": 2.55, "HISS": 2.28, "r²SCAN": 1.55}], "agreement": {"margin": 0.03, "all methods": {"on_each_member's_sign": {"agree": 2, "disagree": 0}, "on_each_pair's_order": {"disagree": 0}}, "DD-r²SCAN against HSE06": {"on_each_member's_sign": {"agree": 2, "disagree": 0}, "on_each_pair's_order": {"disagree": 0}, "mean_difference": 0.33, "mean_absolute_difference_as_percent_of_the_mean_size": 26.1, "mean_absolute_difference_in_changes_between_members_as_percent_of_their_mean_size": 15.8}, "HISS against HSE06": {"on_each_member's_sign": {"agree": 2, "disagree": 0}, "on_each_pair's_order": {"disagree": 0}, "mean_difference": 0.145, "mean_absolute_difference_as_percent_of_the_mean_size": 11.5, "mean_absolute_difference_in_changes_between_members_as_percent_of_their_mean_size": 5.5}, "r²SCAN against HSE06": {"on_each_member's_sign": {"agree": 2, "disagree": 0}, "on_each_pair's_order": {"disagree": 0}, "mean_difference": -0.365, "mean_absolute_difference_as_percent_of_the_mean_size": 28.9, "mean_absolute_difference_in_changes_between_members_as_percent_of_their_mean_size": 21.2}}}, {"quantity": "the mean of the two charges' relaxation energies, in eV", "methods_and_checks": ["DFT, in supercells of 120 to 224 sites, with the screened hybrid HSE06, r²SCAN with 1/ε∞ of exact exchange (DD-r²SCAN), the middle-range hybrid HISS and plain r²SCAN. Each has its own band edges and its own curves, along the line between the two charges' minima. A small v is a vacancy. These missed their lab check: 20 in HSE06, mostly in GaN, were too large by 0.17 eV on average (53% of their mean), as an offset and not a factor, though changes within a host were good to 28%."], "members": [{"member": "(+1/0)", "note": "Its own record has further notes. HSE06's, DD-r²SCAN's and r²SCAN's rest on an extended curve.", "HSE06": 0.92, "DD-r²SCAN": 0.88, "HISS": 1.02, "r²SCAN": 0.76}, {"member": "(0/-1)", "HSE06": 1.03, "DD-r²SCAN": 1.12, "HISS": 1.16, "r²SCAN": 0.83}], "agreement": {"margin": 0.03, "all methods": {"on_each_member's_sign": {"agree": 2, "disagree": 0}, "on_each_pair's_order": {"disagree": 0}}, "DD-r²SCAN against HSE06": {"on_each_member's_sign": {"agree": 2, "disagree": 0}, "on_each_pair's_order": {"disagree": 0}, "mean_difference": 0.025, "mean_absolute_difference_as_percent_of_the_mean_size": 6.7, "mean_absolute_difference_in_changes_between_members_as_percent_of_their_mean_size": 118.2}, "HISS against HSE06": {"on_each_member's_sign": {"agree": 2, "disagree": 0}, "on_each_pair's_order": {"disagree": 0}, "mean_difference": 0.115, "mean_absolute_difference_as_percent_of_the_mean_size": 11.8, "mean_absolute_difference_in_changes_between_members_as_percent_of_their_mean_size": 27.3}, "r²SCAN against HSE06": {"on_each_member's_sign": {"agree": 2, "disagree": 0}, "on_each_pair's_order": {"disagree": 0}, "mean_difference": -0.18, "mean_absolute_difference_as_percent_of_the_mean_size": 18.5, "mean_absolute_difference_in_changes_between_members_as_percent_of_their_mean_size": 36.4}}}, {"quantity": "the classical barrier to capturing an electron, in eV, where the level is in the gap and the curves give one under 2.5", "methods_and_checks": ["DFT, in supercells of 120 to 224 sites, with the screened hybrid HSE06, r²SCAN with 1/ε∞ of exact exchange (DD-r²SCAN), the middle-range hybrid HISS and plain r²SCAN. Each has its own band edges and its own curves, along the line between the two charges' minima. A small v is a vacancy. These missed their lab check: half of 16 in HSE06 were 0.12 to 2.3 eV where the measured activation energy is under 0.09, so a high one doesn't show that the real capture is slow."], "members": [{"member": "(+1/0)", "note": "Its own record has further notes."}, {"member": "(0/-1)", "HSE06": 0.0, "DD-r²SCAN": 0.04, "HISS": 0.08}]}, {"quantity": "the classical barrier to capturing a hole, in eV, where the level is in the gap and the curves give one under 2.5", "methods_and_checks": ["DFT, in supercells of 120 to 224 sites, with the screened hybrid HSE06, r²SCAN with 1/ε∞ of exact exchange (DD-r²SCAN), the middle-range hybrid HISS and plain r²SCAN. Each has its own band edges and its own curves, along the line between the two charges' minima. A small v is a vacancy. These missed their lab check: half of 16 in HSE06 were 0.12 to 2.3 eV where the measured activation energy is under 0.09, so a high one doesn't show that the real capture is slow."], "members": [{"member": "(+1/0)", "note": "Its own record has further notes. HSE06's and DD-r²SCAN's rest on an extended curve.", "HSE06": 0.05, "DD-r²SCAN": 0.01, "HISS": 0.04, "r²SCAN": 0.08}, {"member": "(0/-1)", "note": "r²SCAN's rests on an extended curve."}]}]}